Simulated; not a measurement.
{"material": "amorphous Si₇₅C₁₈N₇ at 2.169 g/cm³", "family": "covalent amorphous films", "design": {"base": "Si", "second": "C", "second_percent": 18, "third": "N", "third_percent": 7, "fourth": null, "fourth_percent": 0, "packing": 88}, "nominal_atomic_percent": {"C": 18.0, "N": 7.0, "Si": 75.0}, "method": "One cell of this glass, which learned potentials quenched from the melt and DFT then relaxed. One cell's values scatter about the glass's. Springs hindered gas molecules from forming while it was hot, and where there is Si they also hinder any O from bonding to C or H. The density is an input. So fast a quench leaves far more dangling bonds than a real film has, and the composition may really crystallise or unmix. VASP then calculated the cells in r²SCAN+rVV10 at one k-point, without spin. A cell counts as relaxed if no force is over 0.15 eV/Å. A learned potential proposes how the ions follow a strain or a field, and directions in which it slides are pinned. That can leave one cell's modulus a fifth too high. The moduli are Voigt's averages, an upper bound. Neighbours are counted within 0.4 Å of the sum of their covalent radii but not across four-membered rings, and their means are over the atoms other than hydrogen. The mean bond length averages each kind of bond's median, and leaves out bonds to hydrogen. The formation energy is from the elements' crystals and molecules, whose runs had their own cutoff and k-meshes, with no correction. The electrons' responses are plain r²SCAN's. The spectrum is of independent electrons on a finer mesh, with the empty bands raised by HSE06's shift. The index is at 633 nm, from ε∞ in a finite field, with that spectrum's dispersion. A defect's absorption can pull a cell's index below √ε∞.", "check_against_measurements": {"summary": "Against measurements on deposited films, at their measured densities, this method's mean error, and its root-mean-square error in a change, were: Young's modulus 15% high and 31% (9 cases, and 4 with no value); index 31% high and 76% (10 cases, and 7 with no value); dielectric constant κ 4% low and 23% (13 cases, and 1 with no value). Over amorphous materials of all sorts, they were 1% high and 2% for 50 bond lengths, and 1% high and 13% for 53 coordination numbers. The index did no better than predicting no change. No formation energy or thermal conductivity was compared.", "properties": {"Young's modulus": {"bar": "missed, with an error in a change of 31%, against a bar of 22% and 143% for predicting no change", "least_change_taken_as_resolved": "37%"}, "dielectric constant κ": {"bar": "missed, with an error in a change of 23%, against a bar of 15% and 40% for predicting no change", "least_change_taken_as_resolved": "27%"}, "mean bond length": {"bar": "missed, with an error in a change of 2.7% among films, against a bar of 2% and 22% for predicting no change", "least_change_taken_as_resolved": "4%"}, "mean coordination number": {"bar": "missed, with an error in a change of 13% (15% among films), against a bar of 10% and 69% for predicting no change", "least_change_taken_as_resolved": "17%"}}, "failed": {"refractive index": "an error in a change of 76%, against a bar of 3.5% and 18% for predicting no change"}}, "atoms_in_the_cell": {"C": 18, "N": 8, "Si": 76}, "density_g_per_cm3": 2.169, "youngs_modulus_gpa": 116.906, "mean_coordination": 3.824, "mean_bond_length_angstrom": 2.157, "formation_energy_ev_per_atom": 0.189, "pressure_gpa": -5.389, "bulk_modulus_gpa": 60.599, "shear_modulus_gpa": 49.601, "electronic_dielectric_constant": 12.361, "hse06_gap_between_levels_at_gamma_ev": 0.696, "failures": [], "structure_from_the_learned_potential": {"cubic_cell_side_angstrom": 12.354, "positions_angstrom": {"C": [[10.714, 3.016, 8.234], [8.978, 10.023, 0.861], [10.852, 0.357, 0.341], [7.544, 0.481, 0.382], [7.573, 10.749, 4.011], [0.787, 7.288, 7.313], [9.148, 0.809, 5.367], [0.729, 12.171, 10.353], [2.228, 12.329, 5.765], [11.788, 1.324, 5.716], [1.397, 2.525, 3.906], [3.402, 0.354, 8.995], [2.696, 9.184, 5.448], [10.998, 12.34, 8.011], [8.168, 2.983, 1.213], [0.228, 12.294, 3.003], [5.175, 2.293, 1.333], [10.769, 2.548, 3.044]], "N": [[12.344, 9.843, 6.27], [10.32, 8.07, 7.197], [9.544, 12.309, 2.577], [1.517, 11.132, 8.042], [1.047, 1.703, 8.137], [7.181, 1.26, 3.381], [11.79, 9.59, 9.007], [9.929, 3.79, 5.559]], "Si": [[10.486, 5.354, 1.074], [2.1, 8.689, 0.475], [0.899, 0.949, 4.618], [2.013, 2.398, 2.175], [11.194, 8.76, 10.459], [8.417, 4.269, 4.689], [11.914, 8.677, 7.474], [11.312, 3.066, 10.085], [1.624, 10.537, 6.275], [7.733, 6.678, 8.078], [10.396, 2.232, 4.877], [7.815, 1.445, 6.504], [10.143, 7.153, 2.495], [10.976, 10.226, 5.171], [2.502, 7.706, 6.632], [4.132, 3.256, 2.539], [11.017, 0.827, 2.242], [5.369, 10.672, 1.716], [9.365, 3.705, 2.322], [10.305, 5.033, 11.093], [8.605, 9.469, 5.064], [0.086, 3.491, 3.127], [10.653, 9.296, 1.622], [12.296, 9.464, 12.351], [12.241, 11.256, 8.851], [5.747, 7.013, 4.41], [8.012, 5.445, 10.221], [6.734, 5.544, 6.076], [0.76, 5.393, 6.759], [2.01, 7.073, 2.4], [11.505, 6.54, 9.864], [0.128, 11.836, 12.14], [8.865, 2.314, 8.402], [10.211, 1.321, 11.198], [8.381, 10.49, 9.305], [10.087, 6.478, 7.923], [7.203, 7.595, 10.695], [12.268, 5.805, 2.578], [6.13, 11.02, 9.651], [2.124, 0.474, 7.604], [4.572, 9.097, 4.958], [2.98, 5.524, 5.753], [6.826, 2.407, 4.659], [3.013, 10.378, 1.861], [4.587, 1.43, 12.237], [8.186, 2.153, 11.95], [4.551, 2.555, 4.836], [3.331, 7.712, 8.864], [3.456, 1.908, 10.129], [7.238, 3.226, 9.906], [9.146, 11.902, 0.919], [12.116, 10.443, 3.207], [5.249, 8.743, 9.913], [6.036, 11.95, 12.039], [10.815, 4.434, 6.941], [9.563, 0.177, 9.22], [2.363, 11.315, 9.718], [8.0, 7.725, 3.524], [8.907, 9.247, 11.315], [1.32, 6.223, 8.871], [3.036, 9.2, 10.676], [6.933, 1.752, 1.728], [5.627, 11.04, 4.129], [1.578, 0.052, 1.626], [3.814, 5.679, 3.44], [1.049, 1.77, 9.924], [8.707, 8.831, 7.419], [7.553, 9.69, 2.263], [5.088, 0.353, 8.076], [5.198, 2.772, 8.665], [11.788, 1.64, 7.535], [1.915, 9.175, 3.623], [4.796, 4.15, 6.613], [8.373, 0.078, 3.832], [4.236, 0.263, 5.59], [10.59, 12.254, 6.128]]}}, "structure_relaxed_by_dft": {"cubic_cell_side_angstrom": 12.354, "positions_angstrom": {"C": [[10.699, 3.02, 8.244], [8.976, 10.001, 0.847], [10.849, 0.342, 0.338], [7.558, 0.465, 0.358], [7.575, 10.743, 4.015], [0.758, 7.285, 7.285], [9.161, 0.821, 5.346], [0.709, 12.169, 10.36], [2.237, 12.306, 5.772], [11.806, 1.316, 5.724], [1.452, 2.538, 3.956], [3.387, 0.33, 9.008], [2.705, 9.188, 5.449], [10.981, 12.338, 8.005], [8.161, 2.977, 1.212], [0.227, 12.305, 3.015], [5.189, 2.304, 1.309], [10.778, 2.544, 3.034]], "N": [[12.334, 9.86, 6.264], [10.313, 8.075, 7.209], [9.537, 12.299, 2.575], [1.503, 11.104, 8.049], [1.047, 1.686, 8.138], [7.167, 1.25, 3.37], [11.778, 9.59, 9.003], [9.935, 3.761, 5.557]], "Si": [[10.497, 5.381, 1.107], [2.071, 8.703, 0.516], [0.932, 0.953, 4.633], [1.994, 2.427, 2.159], [11.189, 8.753, 10.452], [8.426, 4.29, 4.682], [11.914, 8.684, 7.467], [11.321, 3.04, 10.101], [1.632, 10.523, 6.276], [7.729, 6.684, 8.109], [10.457, 2.223, 4.85], [7.971, 1.756, 6.369], [10.135, 7.15, 2.541], [10.961, 10.226, 5.17], [2.492, 7.704, 6.611], [4.118, 3.253, 2.52], [11.011, 0.824, 2.24], [5.347, 10.666, 1.711], [9.376, 3.692, 2.312], [10.372, 5.019, 11.132], [8.587, 9.444, 5.054], [0.131, 3.462, 3.104], [10.652, 9.295, 1.629], [12.277, 9.449, 12.347], [12.223, 11.257, 8.85], [5.715, 7.053, 4.414], [8.07, 5.396, 10.298], [6.705, 5.544, 6.064], [0.739, 5.398, 6.738], [1.999, 7.084, 2.433], [11.506, 6.535, 9.849], [0.125, 11.816, 12.15], [8.873, 2.333, 8.429], [10.207, 1.306, 11.197], [8.369, 10.484, 9.313], [10.097, 6.465, 7.911], [7.254, 7.571, 10.623], [12.27, 5.79, 2.61], [6.114, 10.986, 9.651], [2.116, 0.446, 7.601], [4.712, 9.141, 5.329], [2.978, 5.508, 5.773], [6.732, 2.431, 4.577], [2.989, 10.41, 1.878], [4.635, 1.459, 12.182], [8.201, 2.142, 11.952], [4.442, 2.529, 4.825], [3.286, 7.779, 8.832], [3.442, 1.889, 10.137], [7.222, 3.195, 9.916], [9.148, 11.886, 0.916], [12.102, 10.449, 3.198], [5.211, 8.701, 9.93], [6.028, 11.935, 12.03], [10.814, 4.429, 6.933], [9.549, 0.168, 9.219], [2.338, 11.302, 9.728], [7.97, 7.7, 3.529], [8.941, 9.244, 11.306], [1.302, 6.259, 8.85], [3.038, 9.205, 10.731], [6.933, 1.729, 1.71], [5.608, 10.96, 4.124], [1.578, 0.076, 1.621], [3.818, 5.677, 3.45], [1.043, 1.754, 9.922], [8.718, 8.853, 7.419], [7.521, 9.678, 2.262], [5.054, 0.291, 8.083], [5.205, 2.739, 8.649], [11.789, 1.638, 7.533], [1.922, 9.197, 3.632], [4.785, 4.105, 6.606], [8.366, 0.07, 3.828], [4.253, 0.219, 5.566], [10.585, 12.254, 6.129]]}}, "run_times": ["melt and quenches on learned NEPs in LAMMPS, and an anneal on PET-MAD-S 1.6, 6 runs (98 to 102 atoms): 4,151 to 4,484 s each on 4 vCPUs (AMD EPYC).", "r²SCAN+rVV10 relaxation in VASP, 5 runs (98 to 102 atoms): 490 to 1,772 s each on 16 vCPUs (AMD EPYC).", "r²SCAN response to a field in VASP, with no result, 2 runs: 108 to 142 s each on 16 vCPUs (AMD EPYC).", "r²SCAN+rVV10 elastic constants in VASP, 5 runs (98 to 102 atoms): 1,219 to 2,018 s each on 16 vCPUs (AMD EPYC).", "HSE06 levels in VASP, 3 runs (98 to 102 atoms): 95 to 710 s each on 16 vCPUs (AMD EPYC).", "r²SCAN optical spectrum in VASP, 3 runs (98 to 102 atoms): 816 to 1,158 s each on 16 vCPUs (AMD EPYC).", "r²SCAN response to a field in VASP (102 atoms): 3,280 s on 16 vCPUs (AMD EPYC).", "r²SCAN+rVV10 force constants in VASP (102 atoms): 799 s on 16 vCPUs (AMD EPYC)."]}